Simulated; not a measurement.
{"formula": "VCo8", "space_group": "I4/mmm", "property": "plasma frequency and Fermi velocity", "method": {"name": "r²SCAN", "program": "The DFT code and BoltzTraP2 26.3.1", "known_error": "In our tests on 28 metals, its plasma frequencies missed the measured ones by 13% in the median and were mostly too high, most of all in the magnets Fe and FeSn, at 1.7 and 2.6 times the measured."}, "notes": ["BoltzTraP2 interpolated the bands from 3458 irreducible k-points. The sums over the Fermi surface are at 300 K, without spin–orbit coupling. The plasma frequency is Drude's, unscreened. All electrons are taken to have one mean free path λ, which isn't calculated. Correlations that make electrons heavier are left out.", "These are the figures of the magnetic order that is given, and can change much with that order.", "The remaining notes are on the crystal's structure and ground state.", "r²SCAN puts the magnetic metals Cr, Fe and Co too low in energy beside many of their compounds, so one that has been made can seem unstable, most of all where that element is among its competing phases.", "r²SCAN can give a metal moments that are too large, or that the real one lacks, and can choose the wrong order."], "values": {"plasma_frequency_eV": 4.7, "rms_fermi_velocity_1e5_m_per_s": 3.87, "resistivity_times_mean_free_path_1e-16_ohm_m2": 9.5, "lowest_plasma_frequency_eV": 4.45, "highest_plasma_frequency_eV": 5.17, "resistivity_times_mean_free_path_along_best_axis_1e-16_ohm_m2": 7.94, "resistivity_times_mean_free_path_along_worst_axis_1e-16_ohm_m2": 10.5, "spin_polarisation_of_current_percent": -22}, "structure": {"cell": {"a": 7.494, "c": 3.536}, "sites": [["V", "2a", 0, 0, 0], ["Co", "8h", 0.3314, 0.3314, 0], ["Co", "8i", 0.3357, 0, 0]], "relaxed_in": "r²SCAN", "starting_structure": "a calculated one from the Open Quantum Materials Database"}, "ground_state": {"method": "r²SCAN", "program": "dft", "energy_above_hull_meV_per_atom": 44, "magnetic_order": "ferrimagnetic"}, "notes_on_the_results": {"notes": ["The plasma frequency is 4.45 eV in the ab plane and 5.17 along c, with a root mean square of 4.70.", "The resistivity times λ is 10.5 × 10⁻¹⁶ Ω m² in the ab plane and 7.94 along c, with a harmonic mean of 9.50.", "The mean plasma frequency is 2.94 eV for the majority spin and 3.67 eV for the minority spin, which add in squares. In these sums the two spins have 0.12 and 0.51 states per eV and atom, with root-mean-square velocities of 5.60 and 3.35 × 10⁵ m/s. With one relaxation time, the current's spin polarisation is 22%, in favour of the minority spin."]}, "run_times": {"this_property": ["r²SCAN single point with band energies, 19 runs (9 atoms, 1,029 k-points, spin-polarised): from 15 s (bands at 110 k-points) to 29 s (bands at 430 k-points) on 16 vCPUs (AMD EPYC), summing to 7.0 min.", "BoltzTraP2, band interpolation and Boltzmann transport, 4 runs (9 atoms, 21 bands): from 10 s (110 irreducible k-points) to 25 s (1,292 irreducible k-points) on 4 vCPUs (AMD EPYC), summing to 58 s.", "BoltzTraP2, band interpolation and Boltzmann transport (9 atoms, 21 bands, 3,458 irreducible k-points): 84 s on 32 vCPUs (AMD EPYC).", "Together these used 2.7 vCPU-hours."]}}